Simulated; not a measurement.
{"formula": "TiBr4", "space_group": "P2_1/c", "property": "effective masses", "method": {"name": "r²SCAN+rVV10 without spin–orbit coupling or phonons, as the bare bands' conductivity masses, averaged over each edge's carriers at 300 K", "program": "The DFT code and BoltzTraP2 26.3.1"}, "notes": ["A carrier's mass is the harmonic mean over directions.", "The distance to the next band is the least at one k-point, among the states within 0.1 eV of the edge.", "Coordinates of k are in the reciprocal axes of the conventional cell.", "The remaining notes are on the crystal's structure and ground state.", "In a crystal of molecules, the gap in r²SCAN+rVV10 was typically 35 to 45% narrower than by G₀W₀ in our tests."], "structure": {"cell": {"a": 10.121, "b": 6.773, "c": 10.134, "beta": 101.79}, "sites": [["Ti", "4e", 0.2499, 0.0789, 0.3694], ["Br", "4e", 0.066, 0.0774, 0.1899], ["Br", "4e", 0.1906, 0.5827, 0.0508], ["Br", "4e", 0.3116, 0.0972, 0.9276], ["Br", "4e", 0.4279, 0.5849, 0.8043]], "relaxed_in": "r²SCAN+rVV10", "starting_structure": "a calculated one from the Materials Project"}, "values": {"electron_mass_mₑ": 13, "electron_masses_by_direction_mₑ": {"along b": 8.6, "at 5° from a": 10, "at 5° from the normal to the ab plane": 39}, "electron_density_of_states_mass_mₑ": 13, "effective_density_of_conduction_states_at_300_K_per_cm3": 1.2e+21, "conduction_bottom_at": "zone-boundary point k = (0, 0.5, 0.5)", "distance_to_the_next_conduction_band_eV": 0.0, "hole_mass_mₑ": 5.1, "hole_masses_by_direction_mₑ": {"at 10° from [101]": 3.4, "along b": 5.5, "at 10° from [10−1]": 8.8}, "hole_density_of_states_mass_mₑ": 7.0, "effective_density_of_valence_states_at_300_K_per_cm3": 4.6e+20, "valence_top_at": "near k = (0.37, 0, 0.25)", "distance_to_the_next_valence_band_eV": 0.0}, "ground_state": {"method": "r²SCAN+rVV10", "program": "dft", "energy_above_hull_meV_per_atom": 0, "magnetic_order": "none"}, "notes_on_the_results": {"notes": ["Two bands meet at the conduction bottom, to within 5 meV."], "on_the_method": {"known_error": "We have no test on crystals of molecules or on bands as narrow as its electrons' and holes', whose masses depend strongly on the functional, and whose real carriers often hop as small polarons."}}, "run_times": {"this_property": ["r²SCAN+rVV10 single point with band energies, 6 runs (20 atoms, 18 k-points): from 8 s (bands at 12 k-points) to 52 s (bands at 320 k-points) on 16 vCPUs (AMD EPYC), summing to 2.7 min.", "r²SCAN+rVV10 single point with band energies (20 atoms, 18 k-points, bands at 2 k-points): 12 s on 4 vCPUs (AMD EPYC).", "BoltzTraP2, band interpolation and Boltzmann transport (20 atoms, 20 bands, 454 irreducible k-points): 21 s on 4 vCPUs (AMD EPYC).", "Together these used 46 vCPU-minutes."]}}